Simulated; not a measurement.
{"formula": "MgRh2In", "space_group": "P4/mmm", "property": "optical response and colour of a metal", "method": {"name": "r²SCAN", "program": "dft", "known_error": "In our tests on 21 metals, its reflectance near 633 nm missed the measured one by 4 percentage points in the median, but by 19 to 28 in copper, TiN and AuAl₂, and in an earlier test by 38 in VN."}, "notes": ["The spectrum is that of independent particles, without local fields or spin–orbit coupling. The free electrons' damping isn't calculated, but taken as 0.1 eV. The transitions between bands are smeared by 0.1 eV, and their lifetimes, which would smooth peaks and dips, are left out.", "A reflectance is a flat surface's at normal incidence, and the colour is that of its mirror reflection in daylight. They and ε are means over polarisations. The film is free-standing and has that mean ε, and the sunlight is AM1.5G. The sphere is far smaller than the wavelength, and a value for a range is a mean over photon energy.", "The lowest plasmon is taken as the first energy at which ε₁ rises through zero with an ε₂ under 2, or under 5 if that zero is sharp. The strongest peak of energy loss can lie far higher. Over 8 eV ε₁ often grazes zero, so the plasmon can be many eV wide, and another zero could have counted. Its energy hasn't been tested against measurement."], "values": {"unscreened_plasma_energy_of_free_electrons_eV": 5.48, "polarisation_of_plasmon_and_onset": "none, as they are those of the mean ε", "lowest_plasmon_eV": 16.44, "interband_onset_eV": null, "reflectance_percent": {"450 nm": 53, "550 nm": 55, "633 nm": 54, "650 nm": 54}, "permittivity_at_633_nm": {"ε1": -1.6, "ε2": 18}, "interband_ε2": {"0.5 eV": 21, "0.75 eV": 18, "1 eV": 18, "1.25 eV": 19, "1.5 eV": 20, "2 eV": 18, "3 eV": 9.4, "5 eV": 6.5}, "plasmonic_quality_−ε1/ε2_at_633_nm": 0.09, "colour_CIELAB": {"L*": 79, "a*": -1, "b*": 2, "C*": 2}, "sunlight_absorbed_by_an_opaque_piece_percent": 41, "daylight_through_a_10_nm_film_percent": 26, "width_of_hyperbolic_range_eV": 0.0, "absorption_of_a_small_sphere_in_water_um2_per_um3": {"400 to 700 nm": 20, "700 to 1350 nm": 7.0}, "mean_interband_ε2_from_800_to_2500_nm": 19}, "structure": {"cell": {"a": 4.437, "c": 3.167}, "sites": [["Mg", "1a", 0, 0, 0], ["Rh", "2e", 0, 0.5, 0.5], ["In", "1c", 0.5, 0.5, 0]], "relaxed_in": "r²SCAN", "starting_structure": "a calculated one from the Open Quantum Materials Database"}, "ground_state": {"method": "r²SCAN", "program": "dft", "energy_above_hull_meV_per_atom": 12, "magnetic_order": "none"}, "notes_on_the_results": {"notes": ["The free electrons' plasma energy is 5.48 eV (5.5 across c and 5.6 along c). The mean ε₁ first rises through zero at 3.98 eV, but with an ε₂ of 5.5 that is too damped to count as a plasmon. The lowest zero that is sharp, or has little loss, is the plasmon at 16.44 eV.", "Up to 8 eV, the mean ε₂ of the transitions between bands has a local peak of 7.7 at 5.4 eV. It is already over 1 at 0.3 eV, the lowest energy that is looked at, so no onset is given. A clear window, in which it stays under 1 just above the plasmon, is looked for only where the plasmon lies under 5 eV.", "At 633 nm, depending on the polarisation, it reflects 55% across c and 51% along c, a contrast of 4 points.", "Between 0.5 and 5 eV, a small sphere of it in water absorbs with its most prominent peak at 3.76 eV, where its cross-section for each volume is 59 μm² per μm³ and ε is −1.5 + 5.7i for the polarisation that absorbs most. The sphere's plasmon needs ε₁ near −3.5 and a small ε₂.", "From 5.53 eV to 6.13 eV, ε₁ is negative for one polarisation and positive for another, and that is the widest of several such stretches. But to count as hyperbolic it has to be larger in size than ε₂ in both, and no such range is 0.05 eV wide. Within that stretch it comes nearest at 6.00 eV, where ε is 0.31 + 5.2i across c and −0.35 + 5.6i along c.", "The remaining notes are on the crystal's structure and ground state.", "The crystal lies 12 meV per atom above another structure of this formula, one from the Materials Project in space group Fm-3m."]}, "run_times": {"this_property": ["r²SCAN single point with independent-particle optics (4 atoms, 882 k-points, 441-point k-mesh for the optics, 59 bands, k·p interpolation between the k-points): 34 s on 4 vCPUs (AMD EPYC)."]}}